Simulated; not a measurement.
{"material": "amorphous Al₅₁Hf₄₉ oxide", "family": "amorphous high-κ oxides", "design": {"base": "Hf", "second": "Al", "second_percent": 51, "third": null, "third_percent": 0, "fourth": null, "fourth_percent": 0, "nitrogen": 0}, "nominal_atomic_percent": {"Al": 18.58, "Hf": 17.85, "O": 63.57}, "method": "The learned potential PET-MAD-S 1.6 cooled 6 melts of about 97 atoms (starting temperature 3900 to 4400 K) at 86 to 97 K/ps, with its pressure corrected to DFT's, to 45% of their starting temperature, and then to 300 K in a few ps. r²SCAN+rVV10 then relaxed each glass's atoms and volume at 0 K. Springs kept the hot anions from pairing. So fast a quench leaves more disorder than a real glass has, and the composition may really crystallise or unmix. VASP then calculated the cells in r²SCAN+rVV10 at one k-point, without spin. A cell counts as relaxed if no force is over 0.15 eV/Å. A learned potential proposes how the ions follow a strain or a field, and directions in which it slides are pinned. That can leave one cell's modulus a fifth too high. The moduli are Voigt's averages, an upper bound. Neighbours are counted within 1.32 times the cation's usual distance to its three nearest anions, and their means are over the cations. The mean bond length averages each kind of bond's median. The formation energy is from the elements' crystals and molecules, whose runs had their own cutoff and k-meshes, with no correction. The electrons' responses are plain r²SCAN's. The spectrum is of independent electrons on a finer mesh, with the empty bands raised by HSE06's shift. Tauc's line is fitted where α is 30,000 to 200,000 per cm, and no gap is given where it ends well below the cells' lowest transitions. The index is at 633 nm, from ε∞ in a finite field, with that spectrum's dispersion.", "check_against_measurements": {"summary": "Against measurements on dense films and bulk glasses of oxides and oxynitrides, this method's mean error, and its root-mean-square error in a change, were: density 1% low and 5% (45 cases); Young's modulus 18% low and 21% (29 cases); index 1% high and 3% (34 cases); dielectric constant κ 3% low and 37% (76 cases); Tauc gap 13% low and 23% (31 cases, and 1 with no value). Over amorphous materials of all sorts, they were 1% high and 2% for 50 bond lengths, and 1% high and 13% for 53 coordination numbers. No formation energy or thermal conductivity was compared.", "properties": {"density": {"bar": "met", "least_change_taken_as_resolved": "12%"}, "Young's modulus": {"bar": "missed, with an error in a change of 21% (23% among films), against a bar of 11% and 64% for predicting no change", "least_change_taken_as_resolved": "26%"}, "refractive index": {"bar": "missed, with an error in a change of 4.1% among films, against a bar of 3.5% and 19% for predicting no change", "least_change_taken_as_resolved": "7%"}, "dielectric constant κ": {"bar": "missed, with an error in a change of 37% (45% among films), against a bar of 15% and 90% for predicting no change", "least_change_taken_as_resolved": "57%"}, "Tauc gap": {"bar": "missed, with an error in a change of 23%, against a bar of 9% and 39% for predicting no change", "least_change_taken_as_resolved": "26%"}, "mean bond length": {"bar": "missed, with an error in a change of 2.7% among films, against a bar of 2% and 22% for predicting no change", "least_change_taken_as_resolved": "4%"}, "mean coordination number": {"bar": "missed, with an error in a change of 13% (15% among films), against a bar of 10% and 69% for predicting no change", "least_change_taken_as_resolved": "17%"}}}, "density_g_per_cm3": {"mean": 6.792, "standard_error": 0.055, "cells": 6}, "youngs_modulus_gpa": {"mean": 157.935, "standard_error": 3.239, "cells": 6}, "refractive_index": {"mean": 1.91, "standard_error": 0.009, "cells": 4}, "static_dielectric_constant": {"mean": 13.816, "standard_error": 0.386, "cells": 4}, "tauc_gap_ev": {"mean": 5.639, "standard_error": 0.047, "cells": 4}, "mean_coordination": {"mean": 5.519, "standard_error": 0.037, "cells": 6}, "mean_bond_length_angstrom": {"mean": 1.979, "standard_error": 0.005, "cells": 6}, "formation_energy_ev_per_atom": {"mean": -3.484, "standard_error": 0.005, "cells": 6}, "reuss_lower_bound_on_youngs_modulus_gpa": 140.467, "neighbours": {"Al": {"O": {"number": 4.657, "median_distance_angstrom": 1.809}}, "Hf": {"O": {"number": 6.413, "median_distance_angstrom": 2.108}}, "O": {"Al": {"number": 1.359, "median_distance_angstrom": 1.809}, "Hf": {"number": 1.803, "median_distance_angstrom": 2.108}}}, "spectrum": {"note": "Near and below the gap it includes the defect states that so fast a quench leaves.", "photon_energy_ev": [4.6, 5.1, 5.6, 6.1, 6.6, 7.1, 7.6, 8.1, 8.6], "epsilon_2": [0.0, 0.001, 0.029, 0.197, 0.707, 1.557, 2.534, 3.392, 3.715]}, "notes_on_the_results": {"remarks": ["HSE06's highest filled and lowest empty levels at Γ, which may be a defect's, lie 5.45, 5.22, 5.32, 5.64 eV apart in the cells. It puts the six levels on each side of the gap 1.14 eV further apart, on average, than r²SCAN does.", "Tauc's line is fitted to the cells' mean r²SCAN spectrum of independent electrons, raised by that much, where α is 30,000 to 200,000 cm⁻¹. α first reaches 10,000 cm⁻¹ at 5.85 eV and 100,000 cm⁻¹ at 6.60 eV.", "The cells' own indices are 1.903, 1.936, 1.905, 1.897, and those cells' mean density is 6.792 g/cm³."]}, "run_times": ["melt and quench on the learned potential PET-MAD-S 1.6 (with VASP's single points, to correct its pressure), 4 runs (96 to 99 atoms): 5,983 to 6,423 s each on 4 vCPUs (AMD EPYC).", "r²SCAN+rVV10 relaxation in VASP, 6 runs (96 to 99 atoms): 186 to 414 s each on 16 vCPUs (AMD EPYC, Intel Xeon).", "r²SCAN response to a field in VASP, 4 runs (96 to 99 atoms): 713 to 1,411 s each on 16 vCPUs (AMD EPYC, Intel Xeon).", "r²SCAN+rVV10 force constants in VASP, 4 runs (96 to 99 atoms): 509 to 709 s each on 16 vCPUs (AMD EPYC, Intel Xeon).", "r²SCAN+rVV10 elastic constants in VASP, 6 runs (96 to 99 atoms): 682 to 1,381 s each on 16 vCPUs (AMD EPYC, Intel Xeon).", "HSE06 levels in VASP, 4 runs (96 to 99 atoms): 112 to 274 s each on 16 vCPUs (AMD EPYC, Intel Xeon).", "r²SCAN optical spectrum in VASP, 4 runs (96 to 99 atoms): 355 to 711 s each on 16 vCPUs (AMD EPYC, Intel Xeon).", "melt and quench on the learned potential PET-MAD-S 1.6, 2 runs (96 atoms): 3,528 to 3,591 s each on 4 vCPUs (Intel Xeon)."]}